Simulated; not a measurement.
{"formula": "Ni2GaSi", "space_group": "P4/mmm", "property": "Bader charges", "method": {"name": "r²SCAN, with Bader's analysis of the density", "program": "our DFT code", "known_error": "In our tests on over 100 crystals, our DFT code's and VASP's mean charges of an element differed by 0.01 e in the median, and by about 0.3 e at most, in perchlorates, where our DFT code's match a calculation with all the electrons."}, "notes": ["A Bader charge is not an oxidation state: in a salt it's usually smaller, and in an alloy it also counts how the atoms share the space.", "Our own script averages the atoms' charges, and gives any maximum of the density on a bond between two like atoms of a non-metal or metalloid to those atoms.", "Electrons between the atoms, as in an electride, count as an atom's unless the density has a maximum there."], "values": {"mean_charges_e": {"Ni": -0.43, "Ga": 0.3, "Si": 0.57}, "mean_basin_volumes_Å3": {"Ni": 11.5, "Ga": 12.4, "Si": 10.2}}, "structure": {"cell": {"a": 2.784, "c": 5.886}, "sites": [["Ni", "2g", 0, 0, 0.2788], ["Ga", "1c", 0.5, 0.5, 0], ["Si", "1d", 0.5, 0.5, 0.5]], "relaxed_in": "r²SCAN", "starting_structure": "a calculated one from the Alexandria database"}, "ground_state": {"method": "r²SCAN", "program": "our DFT code", "energy_above_hull_meV_per_atom": 100, "magnetic_order": "none"}, "run_times": {"this_property": ["Our DFT code, r²SCAN single point with Bader charges (4 atoms, 4,536 k-points): 18 s on 4 vCPUs (AMD EPYC)."]}}